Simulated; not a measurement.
{"formula": "Ba3AsN", "space_group": "C2/m", "property": "Seebeck coefficient against doping and temperature", "of": {"carriers": "electrons"}, "method": {"name": "Boltzmann equation at a constant relaxation time, on HSE06's bands with spin–orbit coupling", "program": "The DFT code and BoltzTraP2 26.3.1", "known_error": "In our only tests with gaps over 1 eV in r²SCAN, on three oxides and TiCoSb, whose gaps reach 2.2 eV, it fell short of all 14 measured coefficients, typically by a third. Our tests had bands that were fitted to HSE06's levels at fewer k-points."}, "notes": ["Each mass is that of one parabolic band with as many electrons and the same conductivity or Seebeck coefficient.", "The values without an axis are for grains of all orientations side by side. In so low a symmetry the axes are the conductivity's principal ones, which are found anew at each doping and temperature.", "While one sign of carrier conducts, the coefficient depends on how the relaxation time changes with energy, and not on its length. The second set of values has scattering in proportion to the density of states, which in doped crystals missed measurements by more, nearly always falling short, and sometimes had the wrong sign.", "Doping only moves the Fermi level in the static crystal's bands, which is crude at 10²¹ per cm³. Phonon drag and polarons are left out, and whether the crystal can be so doped or so heated isn't calculated.", "The remaining notes are on the crystal's structure and ground state.", "The gap in r²SCAN+rVV10 is typically 20 to 30% too narrow, by our tests."], "structure": {"cell": {"a": 12.582, "b": 7.268, "c": 6.623, "beta": 95.31}, "sites": [["Ba", "4i", 0.165, 0, 0.302], ["Ba", "8j", 0.0825, 0.2468, 0.7767], ["As", "4i", 0.335, 0, 0.7542], ["N", "2a", 0, 0, 0], ["N", "2c", 0, 0, 0.5]], "relaxed_in": "r²SCAN+rVV10", "starting_structure": "a calculated one from the Alexandria database"}, "values": {"net_doping_per_cm3": [1e+18, 1e+19, 1e+20, 1e+21], "seebeck_coefficient_microvolt_per_K": {"300 K": [-431, -250, -124, -42], "600 K": [-579, -384, -209, -84], "900 K": [-658, -461, -272, -123]}, "seebeck_coefficient_with_scattering_by_density_of_states_microvolt_per_K": {"300 K": [-331, -148, -48, -6], "600 K": [-458, -265, -108, -17], "900 K": [-540, -344, -164, -37]}, "seebeck_coefficient_by_axis_microvolt_per_K": {"best conducting": {"300 K": [-420, -238, -117, -41], "600 K": [-566, -372, -200, -82], "900 K": [-648, -452, -265, -122]}, "second": {"300 K": [-447, -267, -135, -40], "600 K": [-593, -398, -217, -83], "900 K": [-666, -468, -278, -123]}, "third": {"300 K": [-433, -249, -123, -47], "600 K": [-580, -386, -213, -91], "900 K": [-663, -466, -279, -127]}}, "conductivity_over_relaxation_time_1e18_per_ohm_m_s": {"300 K": [0.057, 0.55, 4.8, 35], "600 K": [0.047, 0.47, 4.4, 33], "900 K": [0.04, 0.4, 3.8, 30]}, "conductivity_over_relaxation_time_by_axis_1e18_per_ohm_m_s": {"best conducting": {"300 K": [0.086, 0.81, 6.5, 42], "600 K": [0.064, 0.63, 5.7, 39], "900 K": [0.051, 0.51, 4.8, 36]}, "second": {"300 K": [0.054, 0.53, 5.3, 41], "600 K": [0.051, 0.51, 5.0, 39], "900 K": [0.045, 0.45, 4.4, 35]}, "third": {"300 K": [0.033, 0.32, 2.7, 21], "600 K": [0.027, 0.27, 2.5, 20], "900 K": [0.023, 0.23, 2.2, 18]}}, "undoped_seebeck_coefficient_microvolt_per_K": {"900 K": -41}, "undoped_seebeck_coefficient_with_scattering_by_density_of_states_microvolt_per_K": {"900 K": 428}, "undoped_seebeck_coefficient_by_axis_microvolt_per_K": {"best conducting": {"900 K": 241}, "second": {"900 K": -303}, "third": {"900 K": -116}}, "undoped_conductivity_over_relaxation_time_1e18_per_ohm_m_s": {"900 K": 0.00033}, "undoped_conductivity_over_relaxation_time_by_axis_1e18_per_ohm_m_s": {"best conducting": {"900 K": 0.00038}, "second": {"900 K": 0.00033}, "third": {"900 K": 0.00026}}, "undoped_carriers_of_each_sign_per_cm3": {"900 K": 4100000000000000.0}, "fermi_level_above_the_conduction_band_bottom_eV": {"300 K": [-0.06, 0.01, 0.11, 0.31], "600 K": [-0.19, -0.07, 0.07, 0.29], "900 K": [-0.36, -0.18, 0.01, 0.26]}, "conductivity_mass_in_electron_masses": {"300 K": [0.49, 0.51, 0.58, 0.81], "600 K": [0.6, 0.6, 0.64, 0.86], "900 K": [0.7, 0.71, 0.74, 0.94]}, "seebeck_mass_in_electron_masses": {"300 K": [0.62, 0.68, 1.0, 1.4], "600 K": [0.97, 0.99, 1.1, 1.5], "900 K": [1.2, 1.2, 1.3, 1.6]}, "highest_power_factor_over_relaxation_time_1e10_W_per_m_K2_s": {"300 K": 8.0, "600 K": 24, "900 K": 45}, "doping_at_that_power_factor_per_cm3": {"300 K": 2e+20, "600 K": 5e+20, "900 K": 1e+21}, "seebeck_coefficient_at_that_power_factor_microvolt_per_K": {"300 K": -98, "600 K": -117, "900 K": -125}, "with_a_coefficient_of_at_least_100_microvolt_per_K": {"highest_power_factor_over_relaxation_time_1e10_W_per_m_K2_s": {"300 K": 8.0}, "doping_at_that_power_factor_per_cm3": {"300 K": 2e+20}, "seebeck_coefficient_at_that_power_factor_microvolt_per_K": {"300 K": -102}}, "gap_of_these_bands_eV": 1.53}, "ground_state": {"method": "r²SCAN+rVV10", "program": "dft", "energy_above_hull_meV_per_atom": 0, "magnetic_order": "none"}, "notes_on_the_results": {"notes": ["HSE06's levels were calculated at every k-point. A rough fit to them, from r²SCAN's bands, served only to choose the first of those k-points.", "The bands have a gap of 1.53 eV, against a gap of 1.19 eV in r²SCAN with spin–orbit coupling.", "Within 0.3 eV of their bottom, the conduction bands have minima at Γ (one valley), at Γ (one valley, 0.07 eV higher) and at Γ (one valley, 0.10 eV higher).", "The sums count the calculated bands' states within 1.2 eV of the band edges, with BoltzTraP2's limit on the Fermi function's argument (fd._FD_XMAX) set to 60. For the second set, our script finds the mean squared velocity at each energy in bins of 0.005 meV, on up to eight randomly shifted k-meshes.", "BoltzTraP2 interpolated the bands from 151 k-points that symmetry leaves distinct, and misses further points near the edges by about 3 meV. As a check, the sums were repeated with those further points in the interpolation, with other random shifts. That changes the given tables of Seebeck coefficients and conductivities by 2% or less, with a coefficient's size taken as at least 86 μV/K and at most 500.", "The undoped values hang on the gap, and the coefficient above all on the assumption that electrons and holes have the same relaxation time. At 900 K the two sets disagree even in its sign, so the bands alone don't settle it. At 900 K they hold only for a perfect crystal, since a real one's defects can outnumber so few carriers. At 300 and 600 K so few carriers cross the gap that they aren't given.", "The highest power factor is sought among the dopings of 10¹⁷ to 10²¹ per cm³ that give the coefficient the carriers' own sign, and leave the Fermi level within 0.5 eV of the gap. At 300 K its coefficient is under 100 μV/K in size, so the carriers' own conduction of heat would leave a poor thermoelectric."]}, "run_times": {"this_property": ["r²SCAN single point, 2 runs (10 atoms): 8 s (36 k-points) and 16 s (135 k-points) on 4 vCPUs (AMD EPYC).", "r²SCAN single point with band energies (10 atoms, 36 k-points, bands at 77 k-points): 10 s on 16 vCPUs (AMD EPYC).", "r²SCAN single point with band energies (10 atoms, 36 k-points, bands at 5 k-points): 8 s on 4 vCPUs (AMD EPYC).", "r²SCAN+SOC single point with band energies, 6 runs (10 atoms, 36 k-points): from 11 s (bands at 9 k-points) to 52 s (bands at 68 k-points) on 16 vCPUs (AMD EPYC), summing to 2.5 min.", "Gaussian-process model of a hybrid's correction to the bands, 4 runs: 1 to 2 s each on 4 vCPUs (AMD EPYC), summing to 7 s.", "HSE06+SOC single point with band energies, 3 runs (10 atoms, 18 k-points, light settings): from 76 s (bands at 12 k-points) to 2.1 min (bands at 18 k-points) on 16 vCPUs (AMD EPYC), summing to 4.8 min.", "HSE06+SOC single point with band energies, 3 runs (10 atoms, 18 k-points, light settings): from 2.1 min (bands at 7 k-points) to 25 min (bands at 88 k-points) on 16 vCPUs (Intel Xeon), summing to 40 min.", "BoltzTraP2, band interpolation and Boltzmann transport, 2 runs (10 atoms, 13 bands): 16 s (151 irreducible k-points) and 17 s (175 irreducible k-points) on 4 vCPUs (Intel Xeon).", "BoltzTraP2, band interpolation and search for valleys (10 atoms, 13 bands, 151 irreducible k-points): 4 s on 4 vCPUs (Intel Xeon).", "Together these used 13 vCPU-hours."]}}